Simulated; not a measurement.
{"formula": "Bi6WO12", "space_group": "R-3", "property": "point defect", "of": {"defect": "V on W's site"}, "method": {"name": "DD-RSH-CAM supercell at one k-point, with the atoms held where r²SCAN+rVV10 left them after a search in PBEsol, and corrected for its size", "program": "Our DFT code for the hybrid's energies, with VASP 6.6.1 for the search and the defect's orbitals, our DFT code for the band gap and the permittivities, and pydefect 0.10.1 for the correction", "known_error": "Only four levels of V to Ni in semiconductors were checked, which were 0.5 eV from measured ones on average and up to 1.2. Those checks against measurement, and any on this hybrid's levels in the notes, took its energies from VASP, and weren't repeated with our DFT code's, which are used here."}, "notes": ["Charges from +1 to −2 were calculated, in a supercell of 76 atoms whose images lie 10.4 Å apart. There, at one mean-value k-point, away from Γ, VASP relaxed 16 defect structures with PBEsol, and then, with r²SCAN+rVV10, the best at each charge that the defect held. A relaxation stops, often at its first step in the second functional, once it is predicted to gain under 4 meV more in the first or 8 meV in the second, and that gain is counted. One that runs out of steps may have up to 50 meV left. The size correction (after Kumagai and Oba) uses a static permittivity of 37 to 82 by axis.", "Where V has a partly filled d or f shell, its levels are less sure, since its structures and spins come from semilocal functionals, and a hybrid too can misplace such a shell.", "This V has no valence electron left to give once the defect's charge is −1, so at +1 the further holes are on the host's atoms. Only the nearest neighbours are listed, so longer bonds may be left out.", "The remaining notes are on the crystal's structure and ground state.", "Without spin–orbit coupling, a wide gap in r²SCAN+rVV10 of an oxide of Bi is typically within about 10% of the measured edge of absorption.", "With spin–orbit coupling a gap in r²SCAN+rVV10 is usually too narrow, so it needn't be nearer the real one than the gap without."], "caution": "Some of these results are doubtful; see the notes after them.", "values": {"host_band_gap_eV": 3.84, "stable_charges": null, "transition_levels": [{"charges": "+1/-1", "above_valence_band_eV": null, "below_conduction_band_eV": null}, {"charges": "-1/-2", "above_valence_band_eV": 1.33, "below_conduction_band_eV": 2.51}]}, "structure": {"cell": {"a": 10.357, "c": 9.315}, "sites": [["Bi", "18f", 0.0474, 0.2407, 0.6582], ["W", "3a", 0, 0, 0], ["O", "18f", 0.0423, 0.1704, 0.8835], ["O", "18f", 0.0398, 0.2012, 0.3869]], "relaxed_in": "r²SCAN+rVV10", "starting_structure": "a calculated one from the Alexandria database"}, "ground_state": {"method": "r²SCAN+rVV10", "program": "our DFT code", "energy_above_hull_meV_per_atom": 16, "magnetic_order": "none"}, "notes_on_the_results": {"notes": ["VASP then ran DD-RSH-CAM on three of the defect's structures and on the perfect cell, with the atoms held. Those are the states that were stable in r²SCAN or might become so, with any other spin that lay lowest in PBEsol but that neither of the two could hold, and the hybrid hasn't tested any other charge. The valence-band top is the perfect cell's highest level, moved by r²SCAN's step from its k-point to the true top, and the gap of 3.8 eV is DD-RSH-CAM's by our DFT code. These values leave out spin–orbit coupling, which narrows the ground state's gap by 0.53 eV. DD-RSH-CAM's share of exact exchange falls from 100% at short range to 16% at long range, which is the inverse of the crystal's electronic permittivity, and is half way between at 0.4 Å. Where a band edge is made of d levels whose shell isn't full, DD-RSH-CAM's gap can be far too wide: by 1 to 3 eV in the monoxides from MnO to NiO (Liu et al., 2020, J. Phys.: Condens. Matter 32, 015502). In our tests it is 0.7 eV too wide in TiO₂, whose shell is empty, and in LiCoO₂, whose cobalt has no moment, it is 6.5 eV where HSE06 gives 4.2. Our DFT code then ran each of VASP's DD-RSH-CAM supercells again, with its own PAW files, starting from VASP's spins, and sought no other spin. The hybrid's energies and forces, the potentials for its size corrections and the perfect cell's levels are all our DFT code's. VASP's runs give only the shapes and heights of the defect's orbitals, which decide whether a state counts, and the atoms' shares of the spin.", "As the Fermi level rises through the gap, the defect's charge seems to go from +1 to −1, then −2. (+1/−1) isn't settled: at a charge of 0, the search for a trapped hole found only one that has at most a quarter of its orbital on any one atom, and whose depth this method can't give. Such a carrier can still be a small polaron that one atom shares with its neighbours. By r²SCAN or r²SCAN+rVV10, with the self-interaction taken out, most that we examined had over two thirds of their orbital on seven atoms. Whatever that state's energy, the charges +1 and −1 cross 1.08 eV above the valence-band top and 2.76 eV below the conduction-band bottom, so the acceptor level is at least that deep. The charge of +1 may not be stable at all, since the state at a charge of 0 may lie lower. (−1/−2) lies 1.33 eV above the valence-band top and 2.51 eV below the conduction-band bottom.", "Counting from the valence-band top, the study from r²SCAN+rVV10's energies, in HSE06's gap of 3.3 eV, has (+1/−1) unsettled at 0.69 eV; (−1/−2) at 2.11 eV. That puts (−1/−2) 1.21 eV below HSE06's conduction-band bottom. Not all of that study's levels are settled. That study's figures are by VASP.", "At a charge of −1, it has 6 O at 1.88 to 1.94 Å, where W had 6 O at 1.93 Å. At a charge of −2, with one unpaired electron and 90% of the atoms' spin on one V, it has 6 O at 1.95 to 2.00 Å, where W had 6 O at 1.93 Å. At a charge of +1, it has 4 O at 1.73 to 1.89 Å, where W had 6 O at 1.93 Å (of which 2 O are now 2.20 to 2.55 Å away), and one O atom has moved 0.7 Å away from the defect's site.", "At a charge of +1, DD-RSH-CAM leaves a force of 1.6 eV/Å, net of any in the perfect cell, on an atom, so that state might gain up to some tenths of an eV by relaxing."]}, "run_times": {"this_property": ["Our DFT code, r²SCAN DFPT permittivity and Born charges with their ground state (19 atoms, 4×4×4 k-mesh, further k-points of its own for the field's response): 32 s on 16 vCPUs (AMD EPYC).", "Our DFT code, RPA@r²SCAN dielectric matrix at one q-point with its ground state (19 atoms, 4 k-points, 1,203 empty bands, 150 eV screening cutoff): 26 s on 16 vCPUs (AMD EPYC).", "Our DFT code, DD-RSH-CAM single point (19 atoms, 54 k-points): 69 s on 16 vCPUs (AMD EPYC).", "Our DFT code, DD-RSH-CAM's screened stand-in single point with band energies (19 atoms, 54 k-points, bands at 5 k-points): 2.7 min on 16 vCPUs (AMD EPYC).", "Our DFT code, r²SCAN single point, 2 runs (19 atoms): 6 s (54 k-points) and 16 s (162 k-points) on 4 vCPUs (Intel Xeon 6975P-C).", "Our DFT code, r²SCAN single point with band energies, 3 runs (19 atoms): from 12 s (54 k-points, bands at 40 k-points) to 15 s (54 k-points, bands at 47 k-points) on 4 vCPUs, summing to 39 s.", "Our DFT code, HSE06 single point with band energies (19 atoms, 54 k-points, bands at 3 k-points): 2.0 min on 16 vCPUs (AMD EPYC).", "Our DFT code, r²SCAN DFPT Γ-point phonons, permittivity and Born charges with their ground state (19 atoms, 4×4×4 k-mesh, further k-points of its own for the field's response): 67 s on 16 vCPUs (AMD EPYC).", "pydefect, finite-size charge corrections, 26 runs: 1 to 5 s each on 4 vCPUs (AMD EPYC), summing to 78 s.", "Our DFT code, DD-RSH-CAM single point of a supercell, 4 runs (76 atoms, 1 k-point): from 5.1 min to 15 min (spin-polarised) on 4 vCPUs (Intel Xeon), summing to 36 min.", "Its runs, timed or not, include those on the perfect crystal, and the semilocal search for the defect's structures."]}}